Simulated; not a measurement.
{"formula": "MgS", "space_group": "Fm-3m", "property": "electronic permittivity and Born charges", "method": {"name": "HSE06 perturbation theory, with the ions held, on the structure from r²SCAN", "program": "dft", "known_error": "In our tests of HSE06 on 19 crystals without moments, the electronic permittivity was typically 2% from the measured one, and at worst 35% too low."}, "notes": ["The indices and the reflectance, at normal incidence, hold well below the gap and above the vibrations, and the polarisability is by Clausius and Mossotti's relation.", "The structure's stability wasn't tested in HSE06.", "The remaining notes are on the crystal's structure and ground state.", "The gap in r²SCAN is typically 20 to 30% too narrow, by our tests."], "caution": "The crystal's structure or ground state is in some doubt; see the notes after the results.", "values": {"electronic_permittivity": 4.95, "refractive_index": 2.23, "principal_refractive_indices": [2.225, 2.225, 2.225], "birefringence": 0.0, "reflectance_below_the_gap": 0.144, "electronic_polarisability_Å3_per_formula_unit": 4.78, "electronic_permittivity_tensor": [[4.95, 0, 0], [0, 4.95, 0], [0, 0, 4.95]], "born_charges_e": [{"site": "Mg", "mean": 2.34}, {"site": "S", "mean": -2.34}]}, "measured": ["Measured: electronic permittivity 5.11 (rock-salt).", "Measured: refractive index 2.271 (B1, at 589 nm).", "Measured: refractive index 2.271 (at 589 nm, 298 K).", "Measured: refractive index 2.27 (halite structure, at 589 nm)."], "structure": {"cell": {"a": 5.204}, "sites": [["Mg", "4a", 0, 0, 0], ["S", "4b", 0.5, 0.5, 0.5]], "relaxed_in": "r²SCAN", "starting_structure": "a measured one from the Crystallography Open Database"}, "ground_state": {"method": "r²SCAN", "program": "dft", "energy_above_hull_meV_per_atom": 0, "magnetic_order": "none"}, "notes_on_the_results": {"notes": ["The remaining notes are on the crystal's structure and ground state.", "Learned potentials relaxed some other structures of this formula and put them higher, and DFT didn't calculate them, so one may still be lower."]}, "run_times": {"this_property": ["HSE06 single point (2 atoms, 4×4×4 k-mesh): 19 s on 16 vCPUs (Intel Xeon).", "HSE06 DFPT permittivity and Born charges with their ground state (2 atoms, 4×4×4 k-mesh, 4×4×4 k-mesh for the field's response in a reduced basis, 4×4×4 k-mesh for the exact exchange in that response): 22 s on 16 vCPUs (Intel Xeon).", "Together these used 11 vCPU-minutes."]}}